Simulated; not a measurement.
{"material": "ZrO2 with La on 6.25% of the cation sites and Nb on 6.25% of the cation sites, as a (001) film at +2% biaxial strain", "series": ["Fluorite oxides with 2 La on cation sites and 2 Nb on cation sites, in a cell of 32 formula units, as a (001) film at +2% strain: the host changes", "ZrO2 with 2 X on cation sites and 2 Nb on cation sites, in a cell of 32 formula units, as a (001) film at +2% strain: the element X changes", "ZrO2 with 2 La on cation sites and 2 Nb on cation sites, in a cell of 32 formula units, as a (001) film: the strain changes"], "method": "Plane-wave PAW DFT in our DFT code, with static nuclei, in a neutral periodic cell of 32 formula units, Zr28La2Nb2O64. Structures were searched with the learned potential PET-MAD, which also proposed the steps, and relaxed on r²SCAN+rVV10's forces at the k-point (¼, ¼, ¼). Values in r²SCAN, PBEsol and LDA are each relaxed again in that functional, on its own lattice, and HSE06's are single points on the r²SCAN+rVV10 structures. Energies, gaps and charges are taken on four k-points that include Γ, after a search for lower electronic states, which also tries spin in the main method, and in the others if the gap is narrow. A gap is between the last filled and the first empty level there, a defect's included. The smooth cutoff is centred at 570 eV, or 510 eV in HSE06. The film is a bulk cell with no surfaces, whose plane is held at this strain from the same composition's stress-free polar phase (positive is tensile). It can stretch and shear out of that plane. The polar phase's long axis is a, its polar and spacer layers alternate along b, and its polar axis is c. Space groups are those of the pure oxides. Each phase was tested for a plateau by relaxing its atoms further, towards 0.001 eV/Å, and then its cell if they moved, and any fall of over 0.5 meV per formula unit was kept. The cations are in one fixed quasi-random arrangement. Coordinations are Hoppe's effective ones, with their weighted bond lengths. The search for the tetragonal phase leans against forms in which Hf and Zr lose their eighth bond, and of two searches for a sevenfold phase, one that keeps it whole is preferred to one that half collapses. Each rival phase is clamped to the same plane, in the lowest of the orientations that fit it best. The polar phase has the film's named orientation, and is listed again in its own lowest one, which is the fair match for its rivals. Lattices are in the first one's axes. The orientations that are tried follow the pure phase's shape and symmetry, so with dopants or vacancies an untried one can lie lower. The other methods keep the main one's orientations, which needn't be their lowest, as the functionals differ in how far they favour a denser one. A phase that wasn't found may last in an orientation that fits less well. Two cells' levels are lined up by the mean electrostatic potential at their O atoms. There is no vibrational, surface or interface energy.", "known_errors": ["The checks against measurements give mean differences, for r²SCAN+rVV10 unless another method is named. Our marks were set beforehand. A value's is in brackets, and changes between compositions or stresses have to be within 50% of their size, with 80% going the right way.", "The polar phase's lattice constants, against measured ones of HfO2 with Ce, Y or Zr and of ZrO2: 0.6% off on 16 values (mark 1%). This met our marks.", "The HSE06 gap, against a film of Hf0.5Zr0.5O2: 6% too high on 1 value (mark 10%). This met our marks.", "The tetragonal phase's energy over the monoclinic's at 0 K, against the heats of that change in hot HfO2 and ZrO2: 28% too high on 2 values (mark 30%); the change is 98% off. This missed our marks.", "Whether the dopants with which one lab found a high remanent polarisation (Y, La, Sr, Ba, Nd, Sm and Er) favour polar over monoclinic HfO2, at 6.25%, more than those with a low one (Al, Ga, In, Mg, Co and Ni): 42 of 42 pairs go the right way. This met our marks. The order within either group wasn't tested.", "Which way HfO2's phases move with more Y, Sr, Ba, Mg or Ce, against experiment: 5 of 6 go the right way. This met our marks. The wrong one is Mg's.", "Other dopants weren't checked, nor the effects of vacancies or strain.", "VASP's r²SCAN+rVV10 differs by 6% on 23 energies (of 36 meV per formula unit on average).", "In undoped crystals, on 33 energies (of 47 meV per formula unit on average), the differences from the RPA are 6% for r²SCAN+rVV10, 33% for r²SCAN, 13% for PBEsol, 35% for LDA and 50% for HSE06.", "A doped cell's stress-free phases are searched twice, the second time harder. So a lower form may remain.", "Another quasi-random arrangement of the dopants changed 84 energies between phases by 24% on average, and 28 meV per formula unit at most."], "energy_over_the_polar_phase_meV_per_formula_unit": {"monoclinic (P2₁/c)": {"r²SCAN+rVV10": -44.5, "r²SCAN": -59.5, "PBEsol": -63.0, "LDA": -50.8, "HSE06": -77.6, "methods_agree_on_the_sign": "yes"}, "antipolar orthorhombic (Pbca)": {"r²SCAN+rVV10": -12.0, "r²SCAN": -2.3, "PBEsol": -10.3, "LDA": -16.2, "HSE06": 2.1, "methods_agree_on_the_sign": "no"}, "best-oriented polar": {"r²SCAN+rVV10": -9.8, "r²SCAN": -9.7, "PBEsol": -9.2, "LDA": -8.7, "HSE06": -10.6, "methods_agree_on_the_sign": "yes"}}, "lowest_of_these": {"r²SCAN+rVV10": "monoclinic", "r²SCAN": "monoclinic", "PBEsol": "monoclinic", "LDA": "monoclinic", "HSE06": "monoclinic", "note": "In r²SCAN+rVV10 a cell that isn't counted as its phase lies lower still: the tetragonal start's end."}, "changes": {"from": "ZrO2 with La on 6.25% of the cation sites and Nb on 6.25% of the cation sites, as a (001) film at 0% biaxial strain", "the monoclinic (P2₁/c) phase's energy over that of the polar phase in the film's named orientation, in meV per formula unit": {"r²SCAN+rVV10": -33.1, "r²SCAN": -35.8, "PBEsol": -34.8, "LDA": -35.1, "HSE06": -44.9, "methods_agree_on_the_sign": "yes"}, "the antipolar orthorhombic (Pbca) phase's energy over that of the polar phase in the film's named orientation, in meV per formula unit": {"r²SCAN+rVV10": -0.8, "r²SCAN": 3.5, "PBEsol": -1.9, "LDA": -4.7, "HSE06": 4.7, "methods_agree_on_the_sign": "no"}, "the best-oriented polar phase's energy over that of the polar phase in the film's named orientation, in meV per formula unit": {"r²SCAN+rVV10": -9.8, "r²SCAN": -9.7, "PBEsol": -9.2, "LDA": -8.7, "HSE06": -10.6, "methods_agree_on_the_sign": "yes"}, "the polar phase's gap, in eV": {"r²SCAN+rVV10": 0.06, "r²SCAN": 0.09, "PBEsol": 0.06, "LDA": 0.02, "HSE06": 0.06, "methods_agree_on_the_sign": "too close to tell"}, "the polar phase's last filled and first empty levels, in eV": {"HSE06": [-0.05, 0.01]}}, "phases": {"polar orthorhombic (Pca2₁)": {"search": "PET-MAD relaxed 17 starts, of which 17 kept this phase, and r²SCAN+rVV10 refined 1.", "r²SCAN+rVV10": {"a_b_c_A": [5.399, 5.199, 5.061], "angles_deg": [89.5, 89.8, 90.0], "volume_per_cation_site_A3": 35.51, "by_element": {"La": {"coordination": 6.9, "bond_A": 2.399, "bader_charge_e": 2.16}, "Zr": {"coordination": 6.4, "bond_A": 2.153, "bader_charge_e": 2.69}, "Nb": {"coordination": 5.6, "bond_A": 2.019, "bader_charge_e": 2.86}, "O": {"coordination": 3.2, "bond_A": 2.148, "bader_charge_e": -1.33}}, "mean_anion_shifts_from_fluorite_A": {"tetragonal_along_a": 0.384, "polar_along_c": 0.243, "antipolar_along_c": 0.244}, "mean_stress_in_the_plane_GPa": 7.0, "rms_shift_from_the_pure_phase_A": 0.14}, "r²SCAN": {"a_b_c_A": [5.418, 5.211, 5.083], "angles_deg": [89.5, 90.2, 90.0]}, "PBEsol": {"a_b_c_A": [5.383, 5.188, 5.045], "angles_deg": [89.5, 89.8, 90.0]}, "LDA": {"a_b_c_A": [5.335, 5.153, 4.996], "angles_deg": [89.5, 89.7, 90.0]}, "gap_eV": {"r²SCAN+rVV10": 3.6, "r²SCAN": 3.65, "PBEsol": 3.18, "LDA": 3.14, "HSE06": 4.69}}, "monoclinic (P2₁/c)": {"search": "PET-MAD relaxed 22 starts, of which 22 kept this phase, and r²SCAN+rVV10 refined 2.", "r²SCAN+rVV10": {"a_b_c_A": [5.399, 5.199, 5.179], "angles_deg": [90.6, 99.0, 90.0], "volume_per_cation_site_A3": 35.9, "by_element": {"La": {"coordination": 6.7, "bond_A": 2.359, "bader_charge_e": 2.15}, "Zr": {"coordination": 6.6, "bond_A": 2.141, "bader_charge_e": 2.68}, "Nb": {"coordination": 6.0, "bond_A": 2.028, "bader_charge_e": 2.87}, "O": {"coordination": 3.3, "bond_A": 2.141, "bader_charge_e": -1.33}}, "mean_stress_in_the_plane_GPa": 0.2}, "r²SCAN": {"a_b_c_A": [5.418, 5.211, 5.191], "angles_deg": [90.6, 99.0, 90.0]}, "PBEsol": {"a_b_c_A": [5.383, 5.188, 5.173], "angles_deg": [90.5, 99.5, 90.0]}, "LDA": {"a_b_c_A": [5.335, 5.153, 5.135], "angles_deg": [90.5, 99.5, 90.0]}, "gap_eV": {"r²SCAN+rVV10": 3.5, "r²SCAN": 3.53, "PBEsol": 3.06, "LDA": 3.05, "HSE06": 4.57}, "last_filled_and_first_empty_levels'_shifts_from_the_polar_phase_eV": {"HSE06": [0.02, -0.1]}}, "antipolar orthorhombic (Pbca)": {"search": "PET-MAD relaxed 18 starts, of which 18 kept this phase, and r²SCAN+rVV10 refined 1.", "r²SCAN+rVV10": {"a_b_c_A": [5.399, 5.199, 4.981], "angles_deg": [90.0, 89.8, 90.0], "volume_per_cation_site_A3": 34.95, "by_element": {"La": {"coordination": 6.9, "bond_A": 2.396, "bader_charge_e": 2.16}, "Zr": {"coordination": 6.7, "bond_A": 2.164, "bader_charge_e": 2.69}, "Nb": {"coordination": 6.5, "bond_A": 2.063, "bader_charge_e": 2.87}, "O": {"coordination": 3.3, "bond_A": 2.159, "bader_charge_e": -1.33}}, "mean_stress_in_the_plane_GPa": 7.3}, "r²SCAN": {"a_b_c_A": [5.418, 5.211, 4.994], "angles_deg": [90.0, 89.8, 90.0]}, "PBEsol": {"a_b_c_A": [5.383, 5.188, 4.97], "angles_deg": [90.0, 89.8, 90.0]}, "LDA": {"a_b_c_A": [5.335, 5.153, 4.933], "angles_deg": [90.0, 89.8, 90.0]}, "gap_eV": {"r²SCAN+rVV10": 3.37, "r²SCAN": 3.37, "PBEsol": 2.96, "LDA": 2.97, "HSE06": 4.46}, "last_filled_and_first_empty_levels'_shifts_from_the_polar_phase_eV": {"HSE06": [0.03, -0.2]}}, "tetragonal (P4₂/nmc)": {"search": "PET-MAD relaxed 2 starts, of which 0 kept this phase, and r²SCAN+rVV10 refined 1.", "not_found": "In r²SCAN+rVV10 it relaxed to a structure nearer to the monoclinic phase. It ended 0.14 Å rms from the pure monoclinic phase, with 0 atoms over 0.7 Å from its sites, and 15% of the way to the tetragonal phase. That end lies at -47.0 meV per formula unit from the polar phase."}, "best-oriented polar": {"search": "PET-MAD relaxed 18 starts, of which 18 kept this phase, and r²SCAN+rVV10 refined 2.", "r²SCAN+rVV10": {"a_b_c_A": [5.399, 5.199, 5.038], "angles_deg": [89.3, 90.0, 90.0], "volume_per_cation_site_A3": 35.35, "by_element": {"La": {"coordination": 6.9, "bond_A": 2.394, "bader_charge_e": 2.16}, "Zr": {"coordination": 6.4, "bond_A": 2.151, "bader_charge_e": 2.69}, "Nb": {"coordination": 5.7, "bond_A": 2.019, "bader_charge_e": 2.86}, "O": {"coordination": 3.2, "bond_A": 2.146, "bader_charge_e": -1.33}}, "mean_stress_in_the_plane_GPa": 5.5}, "r²SCAN": {"a_b_c_A": [5.418, 5.211, 5.056], "angles_deg": [89.3, 90.0, 90.0]}, "PBEsol": {"a_b_c_A": [5.383, 5.188, 5.024], "angles_deg": [89.3, 90.0, 90.0]}, "LDA": {"a_b_c_A": [5.335, 5.153, 4.98], "angles_deg": [89.4, 90.0, 90.0]}, "gap_eV": {"r²SCAN+rVV10": 3.61, "r²SCAN": 3.66, "PBEsol": 3.18, "LDA": 3.13, "HSE06": 4.7}, "last_filled_and_first_empty_levels'_shifts_from_the_polar_phase_eV": {"HSE06": [0.0, 0.01]}}, "non-polar orthorhombic (Pbcn)": {"not_found": "It wasn't found without stress, so it wasn't tried as a film."}}, "r²SCAN+rVV10_structure_of_the_polar_phase": {"cell_A": [[10.798, 0.0, 0.0], [0.0, 10.399, 0.0], [0.03, 0.085, 10.121]], "fractional_positions": {"La": "0.0061 0.0016 0.0027; 0.5064 0.4986 0.4993", "Zr": "0.0151 0.0076 0.5020; 0.9868 0.2474 0.2537; 0.9886 0.2452 0.7499; 0.0123 0.5071 0.0008; 0.0141 0.5078 0.5000; 0.9834 0.7433 0.2567; 0.9833 0.7397 0.7454; 0.2370 0.0066 0.2492; 0.2372 0.0078 0.7489; 0.2618 0.2412 0.9946; 0.2657 0.2363 0.4960; 0.2339 0.5073 0.7530; 0.2701 0.7420 0.0005; 0.2631 0.7488 0.5029; 0.5156 0.0077 0.9995; 0.5129 0.0057 0.4954; 0.4899 0.2393 0.2459; 0.4842 0.2398 0.7528; 0.5126 0.5067 0.0003; 0.4894 0.7463 0.2483; 0.7369 0.0118 0.2501; 0.7385 0.0079 0.7512; 0.7651 0.2503 0.0033; 0.7689 0.2418 0.5038; 0.7377 0.5113 0.2481; 0.7357 0.5052 0.7500; 0.7657 0.7424 0.9974; 0.7617 0.7435 0.4984", "Nb": "0.2332 0.5066 0.2495; 0.4869 0.7453 0.7500", "O": "0.1450 0.1502 0.1331; 0.1125 0.1407 0.3767; 0.1407 0.1371 0.6230; 0.1242 0.1540 0.8692; 0.0704 0.4142 0.1818; 0.1870 0.4091 0.4140; 0.0738 0.4048 0.6710; 0.1806 0.4083 0.9249; 0.1511 0.6320 0.1271; 0.1062 0.6385 0.3747; 0.1414 0.6381 0.6237; 0.1067 0.6376 0.8750; 0.0835 0.8947 0.1933; 0.1836 0.9087 0.4320; 0.0696 0.9040 0.6763; 0.1935 0.8977 0.9169; 0.3894 0.1190 0.1224; 0.3621 0.0931 0.3759; 0.3901 0.1122 0.6236; 0.3627 0.1056 0.8755; 0.3140 0.3656 0.1721; 0.4237 0.3174 0.4133; 0.3251 0.3546 0.6631; 0.4281 0.3431 0.9248; 0.3958 0.6141 0.1263; 0.3429 0.6156 0.3655; 0.3884 0.6304 0.6383; 0.3605 0.6088 0.8779; 0.3297 0.8531 0.1639; 0.4335 0.8386 0.4242; 0.3252 0.8504 0.6740; 0.4403 0.8389 0.9143; 0.6382 0.1406 0.1213; 0.6097 0.1361 0.3704; 0.6415 0.1300 0.6216; 0.6062 0.1380 0.8735; 0.5673 0.4058 0.1764; 0.6927 0.3952 0.4142; 0.5813 0.3931 0.6912; 0.6811 0.4117 0.9316; 0.6415 0.6375 0.1185; 0.6213 0.6525 0.3668; 0.6421 0.6463 0.6321; 0.6018 0.6443 0.8703; 0.5736 0.9069 0.1726; 0.6804 0.9086 0.4255; 0.5643 0.8936 0.6767; 0.6826 0.9089 0.9249; 0.8781 0.1264 0.1372; 0.8625 0.1096 0.3809; 0.8950 0.1107 0.6286; 0.8503 0.1236 0.8700; 0.8269 0.3582 0.1688; 0.9387 0.3422 0.4274; 0.8249 0.3470 0.6722; 0.9356 0.3442 0.9253; 0.8933 0.6185 0.1241; 0.8610 0.6085 0.3756; 0.8894 0.6094 0.6230; 0.8561 0.5996 0.8764; 0.8264 0.8554 0.1655; 0.9295 0.8442 0.4257; 0.8174 0.8481 0.6700; 0.9217 0.8255 0.9107"}}, "run_times": ["one phase's search with PET-MAD, and its r²SCAN+rVV10 relaxations in our DFT code, 10 runs (96 atoms): 194 to 1,108 s each on 8 vCPUs (AMD EPYC, Intel Xeon).", "tighter r²SCAN+rVV10 relaxations of the phases in our DFT code, 5 runs (96 atoms): 56 to 93 s each on 8 vCPUs (AMD EPYC 9755, Intel Xeon).", "one phase's r²SCAN+rVV10 relaxations in our DFT code as a clamped film, with starts and steps from PET-MAD, 5 runs (96 atoms): 150 to 317 s each on 8 vCPUs (AMD EPYC, AMD EPYC 9755, Intel Xeon).", "r²SCAN+rVV10 single points in our DFT code, with a search for lower electronic states and Bader charges (96 atoms): 1,671 s on 8 vCPUs (AMD EPYC 9755).", "the phases, bands and saddle relaxed again in r²SCAN, in our DFT code, with steps from PET-MAD (96 atoms): 3,528 s on 8 vCPUs (AMD EPYC 9755).", "tighter r²SCAN relaxations of the phases in our DFT code (96 atoms): 233 s on 8 vCPUs (AMD EPYC 9755).", "r²SCAN single points in our DFT code, with a search for lower electronic states (96 atoms): 1,083 s on 8 vCPUs (AMD EPYC 9755).", "the phases, bands and saddle relaxed again in PBEsol, in our DFT code, with steps from PET-MAD (96 atoms): 2,682 s on 8 vCPUs (AMD EPYC 9755).", "tighter PBEsol relaxations of the phases in our DFT code (96 atoms): 169 s on 8 vCPUs (AMD EPYC 9755).", "PBEsol single points in our DFT code, with a search for lower electronic states (96 atoms): 152 s on 8 vCPUs (AMD EPYC 9755).", "the phases, bands and saddle relaxed again in LDA, in our DFT code, with steps from PET-MAD (96 atoms): 5,280 s on 8 vCPUs (AMD EPYC 9755).", "tighter LDA relaxations of the phases in our DFT code (96 atoms): 128 s on 8 vCPUs (AMD EPYC 9755).", "LDA single points in our DFT code, with a search for lower electronic states (96 atoms): 161 s on 8 vCPUs (AMD EPYC 9755).", "HSE06 single points in our DFT code, with a search for lower electronic states, 2 runs (96 atoms): 60 to 78 s each on one H100."]}